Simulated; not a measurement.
{"property": "how strain changes a hop's barrier", "host": "rock-salt MgO", "formula": "MgO", "defect": "an interstitial Ga", "symbol": "Ga_i", "method": "Plane-wave PAW DFT, in a supercell of 160 sites with one k-point away from Γ, Gaussian smearing of 0.01 eV and no symmetry, at 0 K and without vibrations, dispersion or spin–orbit coupling. The starts are the lowest form and the highest saddle of the lowest path for long-range travel that a search with elastic bands had found in r²SCAN, without strain and with an older build. r²SCAN relaxed the atoms to 0.005 eV/Å without strain, and to 0.01 at each strain of the series. The saddle, to twice those forces, came from a minimum-mode search that tested its curvature and order once but not its ends, and was mostly followed by relaxations across that mode and our own Newton steps along it. HSE06 and PBEsol each moved the atoms again, without strain. Each method has its own lattice and elastic constants, and its cutoff's middle is 570 eV in r²SCAN, 510 eV in HSE06 and 510 eV in PBEsol. Each relaxed cell was searched for lower electronic states. A strained one starts from the unstrained structure and magnetic order, so another form may come lower under strain. Dipoles come from the stress less the perfect supercell's, averaged over the defect's own symmetry. Charged formation energies have Kumagai and Oba's correction, with r²SCAN's static permittivity and its slope in the strain. Their dipoles take the band edge's own slope, in place of the program's estimated offset. A barrier is a plain difference of energies.", "known_error": "This kind missed its check against measurements. The main methods missed five measured migration volumes, all small, by 93% of their mean size on average. Only one was in a host with a gap, germanium, where r²SCAN has the right sign but over twice the size. No saddle's anisotropy was checked. A migration volume can depend on the supercell's size, mostly in oxides and Ge. In r²SCAN a larger supercell changed 13 of 77 migration volumes by over 10% and 0.5 Å³, with a median of 19% among those. Ten of them were among the 32 in oxides, and two among the five in Ge.", "definitions": "Strain and stress are positive in tension. The conventional cell's a lies along x and its b in the plane of x and y, and tensors are listed as xx, yy, zz, yz, xz and xy. The elastic dipole is minus the formation energy's slope in the strain, with the atoms' chemical potentials fixed. The relaxation volume is that energy's slope in the pressure, where 1 Å³ is 6.24 meV/GPa. It's the crystal's change of volume at a fixed number of sites. An atom's listed neighbours are only its nearest, and may leave out bonds that are over about a tenth longer. A charged defect's values depend on where its electrons go, and have the Fermi level tied to the valence band's top unless they name the conduction band. Where a strain splits either edge, dipoles and slopes take its mean. The barrier is the saddle's energy over the lowest form's, which needn't lie beside it, and leaves out the defect's formation. The migration dipole is the saddle's less the mean over the lowest form's orientations, and a positive migration volume means that pressure raises the barrier. Under biaxial strain the crystal is a film on the named plane with a free face, and under uniaxial stress a bar along the named direction with free sides, both by linear elasticity. Slopes are for the printed orientation under each equivalent plane or direction. The series takes at each sign the one that lowers the energy most, as if the defect could turn, and does so for the form and the saddle separately, so it gives the easiest copy of this hop, which needn't be enough for long-range travel. The barrier's slopes hold only while a strain splits the lowest form's orientations by less than kT.", "notes": ["Another saddle on the path lay within 0.15 eV of this one, and could become the highest under strain.", "This charge needn't be the stable one at a given Fermi level.", "The series changes the barrier by more than the margin at which the search met another form. No such rival was strained, so at the larger strains this needn't be the barrier to travel."], "host_crystal": {"space_group": "Fm-3m", "a_b_c_Å": {"r²SCAN": [4.204, 4.204, 4.204], "HSE06": [4.202, 4.202, 4.202], "PBEsol": [4.215, 4.215, 4.215]}, "volume_per_atom_Å3": {"r²SCAN": 9.29, "HSE06": 9.27, "PBEsol": 9.36}, "bulk_modulus_GPa": {"r²SCAN": 167, "HSE06": 167, "PBEsol": 157}, "elastic_constants_in_r²SCAN_GPa": {"C11": 310, "C12": 95, "C44": 157}, "band_gap_eV": {"r²SCAN": 5.69, "HSE06": 6.55, "PBEsol": 4.62}, "gap_under_pressure_meV_per_GPa": {"r²SCAN": 61.2, "HSE06": 64.5, "PBEsol": 61.0}}, "lowest_form": {"charge": 3, "net_spin_μB": 0, "structure_in_r²SCAN": {"point_group_within_0.1_Å": "-43m", "in_words": "One Ga lies between the sites, with 4 O at 1.80 Å and 4 Mg at 2.35 Å. One Mg has 3 O at 1.90 Å, 1 Ga at 2.35 Å and 3 Mg at 2.67 Å, and lies 0.53 Å from a site of Mg, which in the perfect crystal has 6 neighbours at a mean 2.10 Å. The host's other largest moves are Mg by 0.53 Å, Mg by 0.53 Å and Mg by 0.53 Å.", "nearest_atoms_Å": ["Mg 0.68 0.68 0.68", "Ga -0.68 -0.68 -0.68", "O -1.72 0.36 0.36", "O -1.71 -1.72 -1.72", "O 0.36 0.36 -1.71", "O 0.36 -1.72 0.36", "O 0.38 2.54 0.38", "O 0.38 0.38 2.53", "O 2.53 0.38 0.39", "Mg -2.03 0.68 -2.03", "Mg -2.03 -2.04 0.68", "Mg 0.68 -2.04 -2.03", "Mg 2.55 0.37 2.55", "Mg 0.37 2.55 2.55", "Mg 2.56 2.56 0.37"]}, "Bader_charges_and_volumes_in_r²SCAN": "Ga +1.65 e and 7.5 Å³; Mg +1.72 e and 4.4 Å³; the perfect host's Mg +1.74 e and 4.4 Å³; the perfect host's O -1.74 e and 14.1 Å³", "elastic_dipole_eV": {"r²SCAN": [31.7, 31.7, 31.7, 0.0, 0.0, 0.0], "HSE06": [31.4, 31.4, 31.4, 0.0, 0.0, 0.0], "PBEsol": [30.9, 30.9, 30.9, 0.0, 0.0, 0.0]}, "relaxation_volume_Å3": {"r²SCAN": 30.5, "HSE06": 30.2, "PBEsol": 31.5}, "relaxation_volume_with_the_Fermi_level_at_the_conduction_band_Å3": {"r²SCAN": 59.9, "HSE06": 61.1, "PBEsol": 60.8}}, "saddle": {"charge": 3, "net_spin_μB": 0, "structure_in_r²SCAN": {"point_group_within_0.1_Å": "mm2", "in_words": "One Ga has 4 O at 1.79 to 1.88 Å, 1 Mg at 2.27 Å and 1 Mg at 2.49 Å, and lies 0.81 Å from a site of Mg, which in the perfect crystal has 6 neighbours at a mean 2.10 Å. One Mg lies between the sites, with 2 O at 1.81 Å, 2 O at 2.20 to 2.22 Å, 1 Mg at 2.21 Å and 1 Ga at 2.27 Å. One Mg has 4 O at 1.85 to 1.99 Å, 1 Mg at 2.21 Å and 1 Mg at 2.50 Å, and lies 0.71 Å from a site of Mg, which in the perfect crystal has 6 neighbours at a mean 2.10 Å. The host's other largest moves are O by 0.43 Å, O by 0.41 Å, O by 0.33 Å and Mg by 0.33 Å.", "nearest_atoms_Å": ["Mg -0.01 -0.01 -0.01", "Mg 0.00 -1.59 -1.57", "Ga 0.01 1.60 1.59", "O 0.01 3.31 1.07", "O 0.00 1.07 3.30", "O 0.00 -1.33 1.23", "O 0.00 1.24 -1.32", "O 0.00 -1.12 -3.36", "O 0.00 -3.38 -1.11", "O 1.69 1.00 1.00", "O -1.68 1.00 0.99", "O -1.82 -1.02 -1.02", "O 1.82 -1.02 -1.02", "Mg 0.01 3.36 3.35", "Mg 0.00 -3.35 -3.34"]}, "Bader_charges_and_volumes_in_r²SCAN": "Ga +1.77 e and 7.5 Å³; Mg +1.69 e and 4.2 Å³; Mg +1.70 e and 4.4 Å³", "elastic_dipole_eV": {"r²SCAN": [13.0, 42.0, 42.0, 0.7, 0.0, 0.0], "HSE06": [12.9, 41.5, 41.5, 0.7, 0.0, 0.0], "PBEsol": [13.3, 40.6, 40.6, 0.9, 0.0, 0.0]}, "relaxation_volume_Å3": {"r²SCAN": 31.1, "HSE06": 30.7, "PBEsol": 32.0}, "relaxation_volume_with_the_Fermi_level_at_the_conduction_band_Å3": {"r²SCAN": 60.5, "HSE06": 61.7, "PBEsol": 61.3}}, "hop": {"largest_moves_between_its_ends": "Mg by (-2.1, 0.0, 0.0) Å", "barrier_eV": {"r²SCAN": 0.76, "HSE06": 0.7, "PBEsol": 0.71}, "migration_dipole_eV": {"r²SCAN": [-18.6, 10.4, 10.4, 0.7, 0.0, 0.0], "HSE06": [-18.4, 10.2, 10.2, 0.7, 0.0, 0.0], "PBEsol": [-17.5, 9.8, 9.8, 0.9, 0.0, 0.0]}, "migration_volume_Å3": {"r²SCAN": 0.7, "HSE06": 0.6, "PBEsol": 0.7}, "slopes_of_the_barrier": {"meV_per_%_of_biaxial_strain": {"(0 0 1), (0 1 0)": {"r²SCAN": 146, "HSE06": 147, "PBEsol": 138}, "(1 0 0)": {"r²SCAN": -321, "HSE06": -321, "PBEsol": -304}}, "meV_per_%_of_strain_under_uniaxial_stress": {"[1 1 0], [1 -1 0], [1 0 -1], [1 0 1]": {"r²SCAN": 69, "HSE06": 70, "PBEsol": 65}, "[0 1 1]": {"r²SCAN": -160, "HSE06": -161, "PBEsol": -152}, "[0 1 -1]": {"r²SCAN": -145, "HSE06": -146, "PBEsol": -134}}}, "classical_rates_with_an_assumed_prefactor_of_1e13_per_s": {"at_400_°C": {"log10_of_hops_per_s": {"r²SCAN": 7.3, "HSE06": 7.8, "PBEsol": 7.6}, "factor_at_1_GPa_of_pressure": {"r²SCAN": 0.93, "HSE06": 0.93, "PBEsol": 0.93}, "range_of_the_methods_in_decades": 0.5}}}, "agreement_of_the_methods": "Each of the defect's volumes and slopes has 3 methods. Of the 10 that aren't close to zero, they agree on every sign, and their range is a median 5% of the largest size.", "series_in_r²SCAN": {"hydrostatic_pressure": {"volume_change_%": [-1.5, 0.0, 1.5], "pressure_GPa": [2.58, 0.0, -2.42], "lowest_form": {"mean_distance_from_Ga_to_its_4_nearest_O_Å": [1.796, 1.802, 1.807]}, "saddle": {"mean_distance_from_Ga_to_its_4_nearest_O_Å": [1.834, 1.837, 1.84]}, "barrier_eV": [0.771, 0.762, 0.75]}, "biaxial_strain_on_(0 0 1)_unless_another_is_named": {"strain_%": [-2.0, -1.0, 0.0, 1.0, 2.0], "stress_GPa": [-7.88, -3.7, 0.0, 3.26, 6.12], "volume_change_per_unit_strain": 1.39, "lowest_form": {"mean_distance_from_Ga_to_its_4_nearest_O_Å": [1.797, 1.798, 1.802, 1.808, 1.816]}, "saddle": {"plane": ["(0 0 1)", "(0 0 1)", null, "(1 0 0)", "(1 0 0)"], "mean_distance_from_Ga_to_its_4_nearest_O_Å": [1.837, 1.836, 1.837, 1.842, 1.846]}, "barrier_eV": [0.537, 0.638, 0.762, 0.495, 0.311]}, "uniaxial_stress_along_[1 1 0]_unless_another_is_named": {"strain_%": [-1.0, 0.0, 1.0], "stress_GPa": [-3.4, 0.0, 3.19], "volume_change_per_unit_strain": 0.66, "lowest_form": {"mean_distance_from_Ga_to_its_4_nearest_O_Å": [1.8, 1.802, 1.804]}, "saddle": {"direction": ["[1 1 0]", null, "[0 1 1]"], "mean_distance_from_Ga_to_its_4_nearest_O_Å": [1.836, 1.837, 1.838]}, "barrier_eV": [0.7, 0.762, 0.618]}}, "run_times": ["r²SCAN relaxation and search for lower states of the perfect supercell, in the DFT code (160 atoms): 104 s on 8 vCPUs (AMD EPYC).", "r²SCAN relaxation and search for lower states, in the DFT code (161 atoms): 93 s on 8 vCPUs (AMD EPYC).", "r²SCAN relaxations and searches for lower states under strain of the perfect supercell, in the DFT code, 5 runs (160 atoms): 140 to 279 s each on 8 vCPUs (AMD EPYC).", "r²SCAN relaxations and searches for lower states under strain, in the DFT code (161 atoms): 2,350 s on 8 vCPUs (Intel Xeon).", "r²SCAN saddle search and search for lower states, in the DFT code (161 atoms): 670 s on 8 vCPUs (Intel Xeon).", "r²SCAN saddle searches and searches for lower states under strain, in the DFT code (161 atoms): 1,445 s on 8 vCPUs (AMD EPYC 9755).", "HSE06 relaxation and search for lower states of the perfect supercell, in the DFT code (160 atoms): 27 s on one H100.", "HSE06 relaxation and search for lower states, in the DFT code (161 atoms): 541 s on 16 vCPUs (AMD EPYC).", "HSE06 saddle search and search for lower states, in the DFT code (161 atoms): 980 s on 16 vCPUs (AMD EPYC 9755).", "PBEsol relaxation and search for lower states of the perfect supercell, in the DFT code (160 atoms): 60 s on 8 vCPUs (AMD EPYC).", "PBEsol relaxation and search for lower states, in the DFT code (161 atoms): 103 s on 8 vCPUs (AMD EPYC).", "PBEsol saddle search and search for lower states, in the DFT code (161 atoms): 115 s on 8 vCPUs (AMD EPYC)."]}